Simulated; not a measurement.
{"formula": "Sr2MnGaO5", "space_group": "Ima2", "property": "dielectric response", "method": {"name": "r²SCAN+U (U = 1.7 eV on Mn) finite displacements for the vibrations and the Born charges, by forces and Berry phases, and HSE06 perturbation theory for the electronic permittivity, at 0 K, in its magnetic order", "program": "dft", "known_error": "In our tests of this method on magnetic insulators in which HSE06 gave a value, most of them with a U, the electronic permittivity was typically 5% from the measured one (12 crystals, whose mean errors reached 10%), and the static one typically 7% (15, many measured at room temperature, whose mean errors reached 21%)."}, "notes": ["The indices and the reflectance, at normal incidence, hold well below the gap and above the vibrations, and the polarisability is by Clausius and Mossotti's relation. A single permittivity is a mean over directions, and the single index and the reflectance follow from the mean electronic permittivity. The principal indices are listed lowest first, and the birefringence is their spread.", "Tensors have x along a and y in the plane of a and b, and a Born tensor is that of the atom at its site's listed position, with a row for each direction of the field. An element's sites are numbered in the structure's order.", "The listed frequencies are harmonic, at Γ and transverse, with each degenerate set given once. Stability away from Γ wasn't calculated.", "The static permittivity is for a cell that keeps its shape, so it leaves out any part from a piezoelectric strain.", "The remaining notes are on the crystal's structure and ground state.", "In our tests on oxides, the gap in r²SCAN with a U missed measured ones by 0.5 eV on average, and was about as often too wide as too narrow.", "r²SCAN+U can choose the wrong magnetic order, or give one to a crystal that really has none."], "caution": "Some of these results are doubtful; see the notes after them.", "structure": {"cell": {"a": 16.33, "b": 5.498, "c": 5.355}, "sites": [["Sr", "8c", 0.1122, 0.0134, 0], ["Mn", "4a", 0, 0, 0.5027], ["Ga", "4b", 0.25, 0.5695, 0.9601], ["O", "4b", 0.25, 0.6222, 0.6119], ["O", "8c", 0.0049, 0.7484, 0.7517], ["O", "8c", 0.1457, 0.0423, 0.5196]], "relaxed_in": "r²SCAN+U (U = 1.7 eV on Mn)", "starting_structure": "a measured one from the Crystallography Open Database"}, "values": {"static_permittivity": 14.2, "electronic_permittivity": 3.96, "ionic_permittivity": 10.2, "refractive_index": 1.99, "principal_refractive_indices": [1.932, 2.012, 2.021], "birefringence": 0.089, "reflectance_below_the_gap": 0.109, "electronic_polarisability_Å3_per_formula_unit": 14.2, "static_permittivity_tensor": [[14.3, 0, 0], [0, 13.4, 0], [0, 0, 14.8]], "electronic_permittivity_tensor": [[3.73, 0, 0], [0, 4.09, 0], [0, 0, 4.05]], "born_charges_e": [{"site": "Sr", "mean": 2.44, "tensor": [[2.47, -0.01, 0.05], [-0.1, 2.46, -0.02], [0.09, -0.05, 2.39]]}, {"site": "Mn", "mean": 4.12, "tensor": [[2.73, 0.12, 0], [-0.23, 5.03, 0], [0, 0, 4.61]]}, {"site": "Ga", "mean": 2.65, "tensor": [[3.08, 0, 0], [0, 2.26, -0.03], [0, 0.24, 2.61]]}, {"site": "O1", "mean": -2.11, "tensor": [[-2.08, 0, 0], [0, -1.9, 0.4], [0, 0.44, -2.34]]}, {"site": "O2", "mean": -2.62, "tensor": [[-1.66, 0, 0], [0, -3.23, 1.43], [0, 1.46, -2.98]]}, {"site": "O3", "mean": -2.15, "tensor": [[-2.68, 0.3, 0.12], [0.4, -1.93, -0.06], [0.14, -0.01, -1.85]]}], "infrared_active_frequencies_cm-1": [113, 116, 126, 127, 143, 145, 154, 160, 173, 174, 177, 189, 193, 199, 200, 220, 229, 254, 270, 273, 276, 278, 325, 337, 345, 354, 356, 392, 395, 450, 468, 475, 547, 554, 569, 609, 635, 644, 690], "permittivity_that_each_adds": [0.69, 0.15, 1.29, 0.16, 0.2, 0.04, 0.03, 0.06, 0.04, 0.0, 0.0, 0.55, 0.38, 0.01, 0.67, 0.0, 0.05, 0.79, 0.56, 0.01, 0.21, 0.0, 0.0, 0.04, 1.08, 0.91, 0.55, 0.18, 0.04, 0.1, 0.0, 0.01, 0.26, 0.54, 0.32, 0.08, 0.18, 0.0, 0.01], "other_optical_frequencies_cm-1": [117, 141, 148, 159, 258, 270, 284, 392, 414, 475, 604, 750], "highest_polar_longitudinal_frequency_cm-1": 735}, "ground_state": {"method": "r²SCAN+U", "program": "dft", "energy_above_hull_meV_per_atom": 0, "magnetic_order": "antiferromagnetic"}, "notes_on_the_results": {"notes": ["Perturbation theory here doesn't take r²SCAN with spin, so the electronic permittivity is HSE06's, on the same structure. The field's k-mesh was a little too coarse. So HSE06's response is corrected by half of the change that PBEsol+U shows from that mesh to a converged one, since HSE06's electronic permittivity changed by about that share in our tests. Uncorrected, the mean electronic permittivity is 3.90.", "Of the 10.2 that the ions add to the mean permittivity, 1.29 comes from the vibration at 126 cm⁻¹ (kinetic energy 65% Mn and 18% O), 1.08 from that at 345 cm⁻¹ (76% O, 11% Mn and 11% Ga) and 0.91 from that at 354 cm⁻¹ (76% O and 24% Mn). The lowest vibration that adds 0.1 or more is at 113 cm⁻¹ (44% Ga, 27% Sr and 24% O), and adds 0.69. The polar vibrations' mean frequency, weighted by what each adds and taken over inverse squares, is 196 cm⁻¹.", "The lowest optical vibration's kinetic energy is 44% Ga, 27% Sr and 24% O, and the highest one's 99% O.", "Where the gap without exact exchange is narrow or closed, as it is here, HSE06's electronic permittivity can be far off.", "Whether it has a gap depends on its magnetic state, since it is a metal in at least one other that was tried.", "For comparison, the crystal was relaxed again and calculated wholly in PBEsol, with a U of 3.9 eV on Mn. Its volume there is 1.0% smaller. That gives a mean electronic permittivity of 4.71 and a static one of 15.3, with the lowest vibration at 109 cm⁻¹. That relaxation, and any run in PBEsol with phonons or Berry phases, count in this record's times, but not in its values.", "The remaining notes are on the crystal's structure and ground state.", "Against the structure on which the magnetic orders were first compared, the lowest one's relaxation strains the crystal by up to 2.2% and shifts atoms by up to 0.06 Å."]}, "run_times": {"this_property": ["r²SCAN+U finite-difference Γ-point phonons with their ground state (18 atoms, 64 k-points, spin-polarised): 22 min on 16 vCPUs (AMD EPYC).", "r²SCAN+U single point with Berry-phase polarisation, 30 runs (18 atoms, 6×6×6 k-mesh, spin-polarised): 1.7 to 3.3 min each on 16 vCPUs, summing to 81 min.", "HSE06 single point (18 atoms, 24 k-points, spin-polarised): 2.8 min on 16 vCPUs (AMD EPYC).", "HSE06 DFPT permittivity and Born charges with their ground state (18 atoms, 24 k-points, spin-polarised): 24 min on 32 vCPUs (AMD EPYC).", "PBEsol+U single point, 6 runs (18 atoms, spin-polarised): from 11 s (24 k-points, light settings) to 20 s (36 k-points) on 4 vCPUs (AMD EPYC), summing to 86 s.", "PBEsol+U single point, 2 runs (18 atoms, 147 k-points, spin-polarised): 14 to 18 s each on 16 vCPUs (AMD EPYC).", "PBEsol+U search for the lowest filling of the orbitals, 3 runs (18 atoms, 9 k-points, spin-polarised, light settings): 7 to 8 s each on 4 vCPUs (AMD EPYC), summing to 22 s.", "PBEsol+U single point with band energies, 4 runs (18 atoms, 147 k-points, spin-polarised): from 19 s (bands at 6 k-points) to 31 s (bands at 88 k-points) on 16 vCPUs (AMD EPYC), summing to 93 s.", "PBEsol+U DFPT permittivity and Born charges with their ground state, 2 runs (18 atoms, spin-polarised): 65 s (24 k-points) and 8.8 min (120 k-points, 480-point k-mesh for the field's response in a reduced basis) on 16 vCPUs (AMD EPYC).", "PBEsol+U relaxation (18 atoms, 36 k-points, spin-polarised, 6 steps): 11 s on 16 vCPUs (AMD EPYC).", "PBEsol+U DFPT Γ-point phonons, permittivity and Born charges with their ground state (18 atoms, 120 k-points, 480-point k-mesh for the field's response in a reduced basis, spin-polarised): 41 min on 16 vCPUs (AMD EPYC).", "Together these used 55 vCPU-hours."]}}